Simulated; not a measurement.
{"material": "amorphous Ge₂₃Sb₁₈Si₁₈Se₄₁", "nominal_atomic_percent": {"Ge": 23.0, "Sb": 18.0, "Se": 41.0, "Si": 18.0}, "how_its_cells_were_made": "A learned potential (a NEP) cooled 6 melts of about 100 atoms (starting temperature 1200 K) at 0.7 K/ps, under 0.3 GPa, and another, PET-MAD, annealed them. VASP, in r²SCAN+rVV10 without spin, then relaxed each glass's atoms and volume at 0 K. The melts were cooled under a load, which was chosen to bring six trial glasses near their measured densities. So fast a quench leaves more disorder than a real glass has, and the composition may really crystallise or unmix.", "cell": "Number 4 of 6. One cell's values scatter about the glass's.", "atoms_in_the_cell": {"Ge": 23, "Sb": 18, "Se": 41, "Si": 18}, "structure": {"method": "A learned potential's quench, last relaxed in r²SCAN+rVV10 by our DFT code.", "cubic_cell_side_angstrom": 14.113, "positions_angstrom": {"Ge": [[11.24, 1.76, 12.65], [7.39, 10.84, 11.79], [6.88, 11.75, 0.0], [10.66, 7.57, 1.63], [4.97, 5.79, 6.3], [8.36, 2.52, 7.6], [2.48, 12.07, 14.04], [4.97, 3.82, 12.29], [12.19, 4.41, 0.44], [9.4, 0.32, 7.23], [7.12, 4.91, 5.58], [13.74, 1.94, 7.81], [6.71, 2.24, 9.35], [7.06, 5.9, 3.34], [8.21, 1.38, 3.78], [7.23, 1.06, 1.51], [1.52, 5.35, 7.82], [7.54, 9.73, 8.92], [3.57, 0.32, 11.07], [7.03, 2.95, 13.72], [11.31, 6.48, 13.34], [12.76, 9.41, 11.86], [9.01, 5.69, 1.76]], "Sb": [[6.52, 2.36, 5.53], [8.27, 1.95, 11.47], [13.14, 6.79, 11.42], [13.67, 10.15, 0.16], [1.64, 11.24, 10.4], [4.16, 2.91, 3.85], [6.06, 4.83, 9.73], [11.45, 1.01, 8.84], [8.94, 13.28, 11.31], [6.18, 12.22, 7.99], [3.89, 4.07, 8.01], [4.82, 0.62, 8.58], [9.99, 3.16, 1.27], [10.59, 2.51, 3.98], [10.74, 10.06, 0.62], [8.5, 5.33, 7.82], [11.81, 13.55, 11.21], [10.56, 3.33, 10.42]], "Se": [[13.86, 4.05, 8.85], [6.95, 12.22, 5.43], [2.91, 13.9, 5.37], [12.26, 13.84, 1.19], [7.87, 8.16, 7.0], [9.29, 5.69, 12.1], [2.52, 11.27, 7.87], [10.37, 9.72, 12.16], [7.37, 10.0, 1.64], [5.85, 4.06, 2.25], [3.81, 9.39, 0.29], [13.49, 12.6, 6.33], [1.3, 0.56, 8.76], [4.53, 8.69, 8.58], [12.08, 9.39, 6.82], [11.28, 7.07, 9.6], [11.86, 5.98, 6.11], [1.23, 5.22, 5.43], [0.24, 7.63, 0.34], [1.41, 1.68, 2.27], [10.45, 12.38, 3.99], [13.57, 2.75, 13.34], [2.31, 8.8, 11.19], [9.88, 8.49, 3.92], [1.07, 13.95, 13.07], [1.94, 11.92, 2.39], [9.73, 10.92, 8.51], [3.11, 2.83, 11.26], [4.94, 11.39, 11.24], [3.97, 5.73, 13.32], [13.88, 2.21, 5.47], [8.58, 13.35, 0.73], [6.21, 8.14, 11.77], [0.73, 7.56, 8.28], [13.34, 10.54, 9.8], [5.52, 0.38, 12.59], [3.21, 6.62, 2.82], [5.11, 9.2, 4.83], [13.66, 8.4, 3.81], [13.41, 4.87, 2.46], [5.1, 0.14, 2.07]], "Si": [[4.81, 13.05, 0.14], [8.57, 12.84, 8.79], [7.82, 5.34, 13.83], [1.5, 13.12, 7.06], [13.6, 0.04, 4.67], [11.75, 8.04, 5.03], [11.64, 0.15, 3.4], [0.03, 0.93, 0.6], [3.37, 5.28, 4.67], [4.29, 9.42, 12.13], [12.99, 7.09, 2.1], [5.73, 8.5, 1.16], [5.98, 6.8, 13.65], [8.76, 13.52, 5.05], [5.25, 7.59, 3.23], [1.48, 13.8, 3.51], [12.6, 7.39, 7.78], [5.53, 8.01, 6.79]]}}, "density": {"method": "The volume that VASP's r²SCAN+rVV10 gave after the learned potential's quench.", "known_error": "It was about 4% under the measured density in 32 chalcogenide glasses and films.", "g_per_cm3": 4.49}, "thermal_conductivity": {"method": "Calculated by the harmonic theory of Allen and Feldman, in r²SCAN+rVV10 without spin, by our plane-wave PAW DFT code. That relaxed the cell's atoms again at its volume, to 0.003 eV/Å, and found its force constants by perturbation theory, at 300 eV and Γ. They were interpolated to 4×4×4 wavevectors. The long-ranged forces of the Born charges are left out in this cell, where the filled and empty levels at that k-point, which may be a defect's, lie within 0.5 eV, and the levels there are smeared by 0.05 eV. A mode's diffusivity sums its couplings to the others by the heat flux, and we gave that sum's delta function a Gaussian's standard deviation of 0.45 meV, which is four spacings of the lower half of the modes. The modes have Bose–Einstein statistics, and the structure is frozen at every temperature. Anharmonicity, the long free paths of sound waves, any electrons' heat and a film's interfaces are left out.", "known_error": "It usually reads low, and it failed its check on changes. For about 35 chalcogenide glasses and films at room temperature, it gave a median of about 0.75 of the measured value, and 0.6 to 1.15 for eight in ten. Most bulk selenides read about 0.7, as did Ge₂Sb₂Te₅, the best-measured film, while one laboratory's films and two Te-rich glasses mostly read high. It followed the changes among bulk Ge–Ga–Se glasses, but among like tellurides it did worse than assuming none. Other temperatures are unchecked, and many such glasses soften or crystallise below 600 K.", "cautions": ["Some of these results are doubtful; see the notes after them."], "at_300_k_w_per_m_k": 0.154, "along_x_y_and_z_at_300_k_w_per_m_k": [0.126, 0.152, 0.184], "by_temperature_w_per_m_k": {"100 K": 0.139, "150 K": 0.148, "200 K": 0.151, "250 K": 0.153, "300 K": 0.154, "400 K": 0.155, "500 K": 0.156, "600 K": 0.156}, "notes_on_the_results": {"cautions": ["In this cell, some interpolated modes away from Γ are imaginary, and are left out."]}}, "run_times": ["r²SCAN+rVV10 relaxation, perturbation theory and Allen–Feldman sums in our DFT code (100 atoms): 816 s on 16 vCPUs (AMD EPYC)."]}